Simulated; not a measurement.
{"formula": "Zr2PdPt9", "space_group": "P4/mmm", "property": "Bader charges", "method": {"name": "r²SCAN, with Bader's analysis of the density", "program": "our DFT code", "known_error": "In our tests on over 100 crystals, our DFT code's and VASP's mean charges of an element differed by 0.01 e in the median, and by about 0.3 e at most, in perchlorates, where our DFT code's match a calculation with all the electrons."}, "notes": ["Sites are numbered by element in the order of the structure's list, and are given only where an element's atoms differ by 0.05 e or more.", "A Bader charge is not an oxidation state: in a salt it's usually smaller, and in an alloy it also counts how the atoms share the space.", "Our own script averages the atoms' charges, and gives any maximum of the density on a bond between two like atoms of a non-metal or metalloid to those atoms.", "Electrons between the atoms, as in an electride, count as an atom's unless the density has a maximum there.", "The values leave out spin–orbit coupling."], "structure": {"cell": {"a": 3.995, "c": 11.97}, "sites": [["Zr", "2g", 0, 0, 0.3271], ["Pd", "1a", 0, 0, 0], ["Pt", "1c", 0.5, 0.5, 0], ["Pt", "2e", 0, 0.5, 0.5], ["Pt", "2h", 0.5, 0.5, 0.3333], ["Pt", "4i", 0, 0.5, 0.1664]], "relaxed_in": "r²SCAN", "starting_structure": "a calculated one from the Alexandria database"}, "values": {"mean_charges_e": {"Zr": 1.95, "Pd": 0.12, "Pt": -0.45}, "charges_of_unlike_sites_e": {"Pt1": -0.14, "Pt2": -0.6, "Pt3": -0.59, "Pt4": -0.38}, "mean_basin_volumes_Å3": {"Zr": 11.3, "Pd": 14.2, "Pt": 17.1}}, "ground_state": {"method": "r²SCAN", "program": "our DFT code", "energy_above_hull_meV_per_atom": 7, "magnetic_order": "none"}, "run_times": {"this_property": ["Our DFT code, r²SCAN single point with Bader charges (12 atoms, 486 k-points): 73 s on 4 vCPUs (Intel Xeon)."]}}